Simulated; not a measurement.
{"formula": "VMo5", "space_group": "Cmmm", "property": "Bader charges", "method": {"name": "r²SCAN, with Bader's analysis of the density", "program": "our DFT code", "known_error": "In our tests on over 100 crystals, our DFT code's and VASP's mean charges of an element differed by 0.01 e in the median, and by about 0.3 e at most, in perchlorates, where our DFT code's match a calculation with all the electrons."}, "notes": ["Sites are numbered by element in the order of the structure's list, and are given only where an element's atoms differ by 0.05 e or more.", "A Bader charge is not an oxidation state: in a salt it's usually smaller, and in an alloy it also counts how the atoms share the space.", "Our own script averages the atoms' charges, and gives any maximum of the density on a bond between two like atoms of a non-metal or metalloid to those atoms.", "Electrons between the atoms, as in an electride, count as an atom's unless the density has a maximum there."], "caution": "The crystal's structure or ground state is in some doubt; see the notes after the results.", "values": {"mean_charges_e": {"V": 0.73, "Mo": -0.15}, "charges_of_unlike_sites_e": {"Mo1": -0.29, "Mo2": -0.06, "Mo3": -0.16}, "mean_basin_volumes_Å3": {"V": 10.8, "Mo": 16.1}}, "structure": {"cell": {"a": 4.419, "b": 13.237, "c": 3.125}, "sites": [["V", "2a", 0, 0, 0], ["Mo", "2c", 0.5, 0, 0.5], ["Mo", "4i", 0, 0.3345, 0], ["Mo", "4j", 0, 0.1651, 0.5]], "relaxed_in": "r²SCAN", "starting_structure": "a calculated one from the Alexandria database"}, "ground_state": {"method": "r²SCAN", "program": "our DFT code", "energy_above_hull_meV_per_atom": 6, "magnetic_order": "none"}, "notes_on_the_results": {"notes": ["The remaining notes are on the crystal's structure and ground state.", "The crystal lies 6 meV per atom above another structure of this formula, one from Alexandria in space group Cmmm too but with its atoms arranged differently."]}, "run_times": {"this_property": ["Our DFT code, r²SCAN single point with Bader charges (6 atoms, 972 k-points): 29 s on 4 vCPUs (AMD EPYC)."]}}